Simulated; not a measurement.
{"formula": "BaLa2O4", "space_group": "Fd-3m", "property": "elastic stiffness", "method": {"name": "r²SCAN, from the stresses under strains of about 1% with the atoms relaxed, at 0 K", "program": "dft", "known_error": "In our tests of r²SCAN on semiconductors and insulators without moments, the bulk modulus was typically 6% from the measured one (167 crystals), and the shear modulus 4%, mostly too high (57)."}, "notes": ["The constants are the independent ones, in Voigt's notation.", "The first three moduli are a polycrystal's, as Hill's means of Reuss's and Voigt's bounds, and they give the sound speeds and the Debye temperature. The hydrostatic bulk modulus is a single crystal's, in the limit of zero pressure. The minimum conductivity is Cahill's estimate of what vibrations alone would carry in the same solid fully disordered, at high temperature, and isn't the crystal's.", "An elastically stable crystal can still have unstable vibrations.", "The remaining notes are on the crystal's structure and ground state.", "The gap in r²SCAN is typically 20 to 30% too narrow, by our tests."], "caution": "The crystal's structure or ground state is in some doubt; see the notes after the results.", "values": {"bulk_modulus_GPa": 92.8, "shear_modulus_GPa": 27.7, "young_modulus_GPa": 75.7, "poisson_ratio": 0.36, "elastically_stable": true, "elastic_constants_GPa": {"C11": 116, "C12": 81.0, "C44": 37.5}, "density_g_per_cm3": 5.51, "hydrostatic_bulk_modulus_GPa": 92.8, "bulk_modulus_bounds_GPa": [92.8, 92.8], "shear_modulus_bounds_GPa": [25.9, 29.6], "universal_anisotropy_index": 0.71, "bulk_over_shear_modulus": 3.34, "young_moduli_along_x_y_z_GPa": [49.9, 49.9, 49.9], "linear_compressibilities_along_x_y_z_per_TPa": [3.59, 3.59, 3.59], "longitudinal_sound_speed_km_per_s": 4.85, "transverse_sound_speed_km_per_s": 2.24, "mean_sound_speed_km_per_s": 2.53, "debye_temperature_K": 274, "minimum_lattice_thermal_conductivity_W_per_m_K": 0.69}, "structure": {"origin_choice": 2, "cell": {"a": 10.492}, "sites": [["Ba", "8a", 0.125, 0.125, 0.125], ["La", "16d", 0.5, 0.5, 0.5], ["O", "32e", 0.2679, 0.2679, 0.2679]], "relaxed_in": "r²SCAN", "starting_structure": "a calculated one from the Materials Project"}, "ground_state": {"method": "r²SCAN", "program": "dft", "energy_above_hull_meV_per_atom": 22, "magnetic_order": "none"}, "notes_on_the_results": {"notes": ["The remaining notes are on the crystal's structure and ground state.", "The crystal lies 22 meV per atom above another structure of this formula, one from the Materials Project in space group Pnma."]}, "run_times": {"this_property": ["r²SCAN relaxation in a fixed cell for the elastic constants, 2 runs (14 atoms, 4×4×4 k-mesh, 4 steps): 29 to 46 s each on 4 vCPUs (Intel Xeon).", "r²SCAN relaxation in a fixed cell for the elastic constants (14 atoms, 4×4×4 k-mesh, 1 step): 3 s on one H100 GPU.", "Together these used 5.0 vCPU-minutes and 3 s of an H100."]}}